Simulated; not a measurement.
{"formula": "C5H11Cl3GaN", "space_group": "P-1", "property": "refractive index and optical absorption", "method": {"name": "r²SCAN+rVV10 by independent particles, moved to HSE06's gap, without excitons, local fields, phonons or spin–orbit coupling", "program": "dft", "known_error": "In our tests on three crystals of molecules or rare-gas atoms the refractive index was 6 to 9% too high, partly because their relaxed cells are denser than the measured ones."}, "notes": ["The onsets rest on HSE06's gap, which is too narrow in such crystals, and leave out excitons, which lower a real edge and so take back much of that error, or reverse it. In our two tests, that gap lay 0.3 and 0.4 eV above the measured edge of absorption.", "Coordinates of k are in the reciprocal axes of the conventional cell.", "The remaining notes are on the crystal's structure and ground state.", "In a crystal of molecules, the gap in r²SCAN+rVV10 was typically 35 to 45% narrower than by G₀W₀ in our tests."], "structure": {"cell": {"a": 6.586, "b": 8.234, "c": 9.187, "alpha": 83.26, "beta": 82.33, "gamma": 80.23}, "sites": [["N", "2i", 0.1805, 0.39, 0.297], ["H", "2i", 0.0774, 0.6489, 0.7983], ["H", "2i", 0.0749, 0.0763, 0.313], ["H", "2i", 0.1177, 0.3467, 0.3994], ["H", "2i", 0.0819, 0.0731, 0.1208], ["H", "2i", 0.1509, 0.3618, 0.0775], ["H", "2i", 0.3588, 0.8747, 0.7055], ["H", "2i", 0.4167, 0.1083, 0.4189], ["H", "2i", 0.4214, 0.939, 0.2127], ["H", "2i", 0.4638, 0.4011, 0.3737], ["H", "2i", 0.475, 0.3948, 0.1806], ["H", "2i", 0.4499, 0.1106, 0.0829], ["Ga", "2i", 0.0971, 0.6336, 0.2741], ["C", "2i", 0.09, 0.3112, 0.187], ["C", "2i", 0.147, 0.1242, 0.2056], ["C", "2i", 0.3816, 0.0731, 0.1946], ["C", "2i", 0.4112, 0.3422, 0.2883], ["C", "2i", 0.4718, 0.1551, 0.3063], ["Cl", "2i", 0.2065, 0.7289, 0.4556], ["Cl", "2i", 0.2383, 0.315, 0.706], ["Cl", "2i", 0.2466, 0.7127, 0.0602]], "relaxed_in": "r²SCAN+rVV10", "starting_structure": "a measured one from the Crystallography Open Database"}, "values": {"refractive_index_at_long_wavelengths": 1.62, "electronic_permittivity": 2.62, "refractive_index_at_589_nm": 1.63, "refractive_index_at_589_nm_by_polarisation": {"nearly perpendicular to the ac plane": 1.61, "at 32° from c": 1.64, "at 38° from a": 1.65}, "birefringence_at_long_wavelengths": 0.045, "birefringence_at_589_nm": 0.048, "abbe_number": 56, "onset_of_direct_absorption_at_1_per_μm_eV": 6.87, "onset_above_band_gap_eV": 0.2, "onset_of_direct_absorption_at_10_per_μm_eV": 7.05, "direct_absorption_at_589_nm_per_μm": 0, "efficiency_of_an_ideal_solar_cell_0.5_μm_thick_by_direct_absorption_percent": 0.0}, "ground_state": {"method": "r²SCAN+rVV10", "program": "dft", "energy_above_hull_meV_per_atom": 58, "magnetic_order": "none"}, "notes_on_the_results": {"notes": ["Every transition is moved up by 1.00 eV, which makes the least direct gap 6.85 eV, as in HSE06. The band gap in HSE06 is 6.68 eV, and without phonons nothing is absorbed between the two.", "The transition across r²SCAN+rVV10's least direct gap, at a point near k = (−0.03, 0.07, 0.07), is weak: its Kane energy 2|p|²/m is 0.18 eV, as a mean over polarisations. The first transition at that point whose mean Kane energy is 1 eV or more lies 0.57 eV higher.", "Some polarisation reaches 1 per μm at 6.85 eV, and at 6.96 eV all of them do, a spread of 0.11 eV. The first polarisation lies at 28° from b and the last at 21° from c, 87° apart.", "Up to 14 eV, the mean ε₂, smoothed by 0.1 eV, has peaks of 1.3 at 7.3 eV, 4.2 at 9.3 eV and 3.6 at 12.0 eV."]}, "run_times": {"this_property": ["HSE06 single point with band energies (42 atoms, 12 k-points, bands at 8 k-points): 30 s on 16 vCPUs (AMD EPYC).", "r²SCAN+rVV10 single point with independent-particle optics (42 atoms, 45 k-points, 188 bands, k·p interpolation between the k-points): 36 s on 16 vCPUs (AMD EPYC).", "r²SCAN+rVV10 single point with independent-particle optics (42 atoms, 45 k-points, 1 k-point for the optics, 79 empty bands): 27 s on 16 vCPUs (AMD EPYC).", "Together these used 25 vCPU-minutes."]}}